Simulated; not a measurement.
{"formula": "Sc2Si2O7", "space_group": "C2/m", "property": "point defect", "of": {"defect": "O vacancy", "site": ["O", "2c", 0, 0, 0.5]}, "method": {"name": "r²SCAN supercell at one k-point, searched from several starting structures in PBEsol, corrected for its size, and set against HSE06's band edges", "program": "VASP 6.6.1, with our DFT code for the band edges and the permittivity, and pydefect 0.10.1 for the correction", "known_error": "Seven anion vacancies' levels were 0.6 eV from measured ones on average; formation energies were 0.5 eV off for Schottky and Frenkel pairs, nearly all in halides, and a like calculation of neutral oxygen vacancies was 0.8 eV off."}, "notes": ["Charges from +2 to 0 were calculated, in a supercell of 88 atoms whose images lie 10.2 Å apart. There, at one mean-value k-point, away from Γ, VASP relaxed nine defect structures with PBEsol, and then, with r²SCAN, the best at each charge that the defect held. A relaxation stops, often at its first step in the second functional, once it is predicted to gain under 4 meV more in the first or 8 meV in the second, and that gain is counted. One that runs out of steps may have up to 50 meV left. The size correction (after Kumagai and Oba) uses a static permittivity of 8.6 to 11.3 by axis. Of three sites it is on the one that is lowest at a charge of +2, by 0.90 and 1.89 eV in PBEsol. Its other charges were started only there, and on another site its levels may differ.", "The remaining notes are on the crystal's structure and ground state.", "The gap in r²SCAN is typically 20 to 30% too narrow, by our tests."], "caution": "Some of these results are doubtful; see the notes after them.", "values": {"host_band_gap_eV": 6.39, "stable_charges": [2, 0], "further_charges_may_be_stable": true, "transition_levels": [{"charges": "+2/0", "above_valence_band_eV": 3.8, "below_conduction_band_eV": 2.59}], "formation_energy_with_fermi_level_at_valence_band_top_eV": {"+2": -6.69, "0": 0.92}, "formation_energy_with_fermi_level_in_mid_gap_eV": -0.3, "growth_for_these_energies": {"favours_the_defect": "most", "chemical_potentials_from_elements_at_0_K_eV": {"O": -4.64}, "in_equilibrium_with": ["elemental Si", "solid Sc₂O₃ from the Materials Project"]}, "opposite_growth": {"chemical_potentials_from_elements_at_0_K_eV": {"O": -1.1}, "in_equilibrium_with": ["O₂ gas at 1000 K and 1 bar"], "adds_to_formation_energy_eV": 3.54}}, "structure": {"cell": {"a": 6.514, "b": 8.5, "c": 4.688, "beta": 102.81}, "sites": [["Sc", "4g", 0, 0.3097, 0], ["Si", "4i", 0.2239, 0, 0.408], ["O", "2c", 0, 0, 0.5], ["O", "4i", 0.3939, 0, 0.7204], ["O", "8j", 0.2359, 0.1575, 0.2131]], "relaxed_in": "r²SCAN", "starting_structure": "a measured one from the Crystallography Open Database"}, "ground_state": {"method": "r²SCAN", "program": "our DFT code", "energy_above_hull_meV_per_atom": 0, "magnetic_order": "none"}, "notes_on_the_results": {"notes": ["Aligned by the mean electrostatic potential, HSE06's valence-band top lies 0.80 eV below r²SCAN's, and its conduction-band bottom 0.61 eV above r²SCAN's, whose gap is 4.98 eV with the supercell's settings. Unless it is said below, a deep level stays put while those edges move, so its depth changes by that edge's shift.", "The level (+2/0) takes more than one electron at once (negative U), and there the charge +1 lies 1.60 eV higher.", "At a charge of +2, its 2 nearest Si (at first 1.61 Å away) move about 0.7 Å outwards. At a charge of 0, its 2 nearest Si (at first 1.61 Å away) move about 0.35 Å inwards.", "No run was made at a negative charge, since the search stops where PBEsol shows no level of the defect's own for more electrons, so such a state isn't ruled out.", "With the Fermi level at the valence-band top, the formation energy is −1.28 eV at a charge of +1. By these runs that charge is never stable.", "O₂ is taken as no richer than at 1000 K and 1 bar, and all else is at 0 K. With the Fermi level less than 3.34 eV above the valence-band top its energy is below zero, so it would form until it had pushed the Fermi level back.", "HSE06 often makes so wide a gap too narrow, by a few tenths of an eV or, in the widest, by over 2 eV, so levels may lie further from one edge or both than is given, and one just inside the true gap may be missed. The edges' error also passes into the formation energies of charged states, and of those with a shallow or localised carrier."]}, "run_times": {"this_property": ["Our DFT code, r²SCAN single point (11 atoms, 80 k-points): 6 s on 4 vCPUs (AMD EPYC).", "Our DFT code, HSE06 single point with band energies (11 atoms, 48 k-points, bands at 2 k-points): 16 s on 16 vCPUs (AMD EPYC).", "Our DFT code, r²SCAN single point with band energies (11 atoms, 144 k-points, bands at 4 k-points): 8 s on 4 vCPUs (AMD EPYC).", "Our DFT code, r²SCAN DFPT Γ-point phonons, permittivity and Born charges with their ground state (11 atoms, 80 k-points, further k-points of its own for the field's response): 67 s on 16 vCPUs (Intel Xeon).", "pydefect, finite-size charge corrections, 8 runs: 2 to 3 s each on 4 vCPUs (AMD EPYC), summing to 18 s.", "Its runs, timed or not, include those on the perfect crystal, and any on an element, but not those behind its hull of competing phases."]}}